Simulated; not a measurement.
{"formula": "C24H32CoN10O10", "space_group": "P-1", "property": "effective masses", "method": {"name": "r²SCAN+rVV10 without spin–orbit coupling or phonons, as the bare bands' conductivity masses, averaged over each edge's carriers at 300 K", "program": "The DFT code and BoltzTraP2 26.3.1"}, "notes": ["A carrier's mass is the harmonic mean over directions.", "The distance to the next band is the least at one k-point, among the states within 0.1 eV of the edge.", "A density-of-states mass is that of one band with both spins which would hold as many carriers.", "The moments are held in their order, which a real crystal may have lost at 300 K. Another order, even of nearly the same energy, can halve or double a heavy mass.", "Values are capped at 50 mₑ. A heavier mass is only rough, and the interpolation's noise can make it far too light.", "Coordinates of k are in the reciprocal axes of the conventional cell.", "The remaining notes are on the crystal's structure and ground state.", "Without a U, the gap in r²SCAN+rVV10 of a compound with moments on an open d shell can be several times too narrow.", "r²SCAN+rVV10 can choose the wrong magnetic order, or give one to a crystal that really has none."], "caution": "Some of these results are doubtful; see the notes after them.", "structure": {"cell": {"a": 8.658, "b": 9.212, "c": 9.747, "alpha": 104.32, "beta": 101.46, "gamma": 106.99}, "sites": [["Co", "1a", 0, 0, 0], ["C", "2i", 0.0669, 0.5167, 0.3509], ["C", "2i", 0.1158, 0.5817, 0.731], ["C", "2i", 0.1405, 0.6749, 0.3567], ["C", "2i", 0.1662, 0.4511, 0.4273], ["C", "2i", 0.1979, 0.3845, 0.0605], ["C", "2i", 0.287, 0.8413, 0.0994], ["C", "2i", 0.3098, 0.7584, 0.4346], ["C", "2i", 0.3332, 0.544, 0.5035], ["C", "2i", 0.3377, 0.2348, 0.1062], ["C", "2i", 0.3613, 0.0906, 0.1165], ["C", "2i", 0.366, 0.4785, 0.1071], ["C", "2i", 0.4596, 0.9079, 0.1585], ["O", "2i", 0.0256, 0.9559, 0.7803], ["O", "2i", 0.1678, 0.7274, 0.7397], ["O", "2i", 0.2056, 0.5119, 0.7847], ["O", "2i", 0.2349, 0.2127, 0.7157], ["O", "2i", 0.2539, 0.1119, 0.4296], ["N", "2i", 0.1808, 0.2323, 0.0604], ["N", "2i", 0.226, 0.9562, 0.0735], ["N", "2i", 0.4063, 0.6946, 0.5062], ["N", "2i", 0.453, 0.3814, 0.1355], ["N", "2i", 0.4958, 0.9339, 0.8319], ["H", "2i", 0.0847, 0.0774, 0.297], ["H", "2i", 0.0687, 0.8673, 0.7592], ["H", "2i", 0.0687, 0.7334, 0.3015], ["H", "2i", 0.0902, 0.4171, 0.0263], ["H", "2i", 0.1139, 0.3308, 0.4309], ["H", "2i", 0.1589, 0.1317, 0.7443], ["H", "2i", 0.2073, 0.3095, 0.7423], ["H", "2i", 0.2055, 0.7188, 0.0737], ["H", "2i", 0.2419, 0.1435, 0.5296], ["H", "2i", 0.3686, 0.1823, 0.4385], ["H", "2i", 0.3695, 0.8815, 0.4394], ["H", "2i", 0.4112, 0.4957, 0.5661], ["H", "2i", 0.3735, 0.8494, 0.7958], ["H", "2i", 0.4315, 0.6024, 0.1214], ["H", "2i", 0.4157, 0.5863, 0.8342], ["H", "2i", 0.4469, 0.1413, 0.8052]], "relaxed_in": "r²SCAN+rVV10", "starting_structure": "a measured one from the Crystallography Open Database"}, "values": {"electron_mass_mₑ": "over 50", "electron_masses_by_direction_mₑ": {"along [110]": "over 50", "at 3° from [1−10]": "over 50", "normal to the ab plane": "over 50"}, "electron_density_of_states_mass_mₑ": 12, "effective_density_of_conduction_states_at_300_K_per_cm3": 1e+21, "conduction_bottom_at": "zone-boundary point k = (0.5, −0.5, 0)", "distance_to_the_next_conduction_band_of_its_spin_eV": 0.24, "distance_to_the_conduction_bottom_of_the_other_spin_eV": 0.24, "hole_mass_mₑ": "over 50", "hole_masses_by_direction_mₑ": {"at 2° from a": 47, "at 20° from b": "over 50", "at 13° from the normal to the ab plane": "over 50"}, "hole_density_of_states_mass_mₑ": 11, "effective_density_of_valence_states_at_300_K_per_cm3": 8.9e+20, "valence_top_at": "zone-boundary point k = (0, 0.5, 0)", "distance_to_the_next_valence_band_of_its_spin_eV": 0.06, "distance_to_the_valence_top_of_the_other_spin_eV": 0.29}, "ground_state": {"method": "r²SCAN+rVV10", "program": "dft", "energy_above_hull_meV_per_atom": 156, "magnetic_order": "ferromagnetic", "kind_of_order_is_decided_in_this_method": false}, "notes_on_the_results": {"notes": ["Electrons, whose edge lies at the zone-boundary point k = (0.5, −0.5, 0): 89 mₑ along [110], 1400 at 3° from [1−10] and 34000 normal to the ab plane, with a harmonic mean of 250. Their density-of-states mass, that of one band with both spins which would hold as many carriers as all their valleys do, is 12.0 mₑ. At the edge's own wavevector, the next band of its spin lies 0.33 eV higher. Among the states within 0.1 eV of the edge, that vertical distance falls to about 0.24 eV. The other spin's edge lies about 0.24 eV higher.", "Holes, whose edge lies at the zone-boundary point k = (0, 0.5, 0): 47.0 mₑ at 2° from a, 1100 at 20° from b and 1700 at 13° from the normal to the ab plane, with a harmonic mean of 130. Their density-of-states mass, that of one band with both spins which would hold as many carriers as all their valleys do, is 10.8 mₑ. At the edge's own wavevector, the next band of its spin lies 0.09 eV lower. Among the states within 0.1 eV of the edge, that vertical distance falls to about 0.06 eV. The other spin's edge lies about 0.29 eV lower.", "HSE06 puts the conduction bottom near k = (0, 0.33, 0.17), so the electrons' masses may differ from these.", "HSE06 puts the valence top at zone-boundary point k = (0.5, 0, 0), so the holes' masses may differ from these.", "The gap of these bands, 1.88 eV, is well under HSE06's, 3.48, but HSE06 can overstate the gaps of such compounds, so either may be the nearer.", "The remaining notes are on the crystal's structure and ground state.", "Its volume ends 7% smaller than in the measured structure from which it began. The calculation leaves out thermal and zero-point expansion.", "The magnetic order is undecided, since the lowest states are too close to rank with confidence. The spins lie 8.7 Å or more apart and hardly couple, so they would be paramagnetic at all but the lowest temperatures."], "on_the_method": {"known_error": "We have no test on magnets or on crystals of molecules or on bands as narrow as its electrons' and holes', whose masses depend strongly on the functional, and whose real carriers often hop as small polarons."}}, "run_times": {"this_property": ["r²SCAN+rVV10 single point with band energies, 4 runs (77 atoms, 64 k-points, spin-polarised): from 78 s (bands at 40 k-points) to 5.2 min (bands at 320 k-points) on 16 vCPUs, summing to 15 min.", "BoltzTraP2, band interpolation and Boltzmann transport (77 atoms, 8 bands, 50 irreducible k-points): 3 s on 4 vCPUs (AMD EPYC).", "Together these used 3.9 vCPU-hours."]}}